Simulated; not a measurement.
{"formula": "NaLuS2", "space_group": "R-3m", "property": "self-trapping of a carrier as a small polaron", "of": {"carrier": "electron"}, "method": {"name": "r²SCAN supercell at one k-point, searched from several distortions in PBEsol, with the carrier's self-interaction avoided by taking its energy from an orbital of the distorted, neutral cell and its forces from a run with a twentieth of it", "program": "VASP 6.6.1, with our DFT code for the permittivities", "known_error": "In 34 cases in oxides and halides, of which only three were free holes, it agreed with measurement on whether a carrier traps itself."}, "notes": ["A starting distortion around a single atom was calculated for Lu, and for no other element.", "The remaining notes are on the crystal's structure and ground state.", "The gap in r²SCAN is typically 20 to 30% too narrow, by our tests."], "structure": {"cell": {"a": 3.886, "c": 19.825}, "sites": [["Na", "3a", 0, 0, 0], ["Lu", "3b", 0, 0, 0.5], ["S", "6c", 0, 0, 0.2414]], "relaxed_in": "r²SCAN", "starting_structure": "a measured one from the Crystallography Open Database"}, "values": {"trapping_energy_eV": 0.0}, "ground_state": {"method": "r²SCAN", "program": "our DFT code", "energy_above_hull_meV_per_atom": 0, "magnetic_order": "none"}, "notes_on_the_results": {"notes": ["The supercell has 48 atoms, and its images lie 10.4 Å apart. In that cell, at one mean-value k-point, away from Γ, VASP relaxed two starting distortions with PBEsol, in which none bound the electron, and then the likeliest of them with r²SCAN. In r²SCAN, at that k-point, the undistorted cell's lowest empty orbital is 90% on Lu and 10% on S, counting only what lies within spheres about the atoms, which would miss much of it if it is s-like.", "No self-trapped electron was found. From the likeliest starting structure it spread too far to count as localised in both functionals, even when the forces that it exerts on the atoms were artificially increased. So the trapping energy is given as 0. A large polaron, wider than the cell, isn't ruled out."]}, "run_times": {"this_property": ["Our DFT code, r²SCAN single point (4 atoms, 108 k-points): 4 s on 4 vCPUs (Intel Xeon).", "Our DFT code, r²SCAN DFPT Γ-point phonons, permittivity and Born charges with their ground state (4 atoms, 108 k-points, further k-points of its own for the field's response): 42 s on 4 vCPUs (Intel Xeon)."]}}